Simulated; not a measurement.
{"formula": "BaCr(AsO4)2", "space_group": "C2/m", "property": "electric field gradients and quadrupole couplings", "method": {"name": "r²SCAN+U (U = 1 eV on Cr)", "program": "dft", "known_error": "In our tests on 74 crystals, none a known magnet or with a U, 83 quadrupole couplings lay typically 10% from the measured ones, but small ones can be far off, and in four salts with nearly degenerate d orbitals Fe's Mössbauer splittings were mostly 1.6 to 3 times too large."}, "notes": ["The gradients are for atoms at rest. Vzz is the tensor's principal value of largest size. A coupling is the size of eQVzz/h, for the isotope's tabulated quadrupole moment Q (Stone, IAEA, INDC(NDS)-0833, 2021). A site's number counts its element's sites in the structure's order.", "The gradients are those of the magnetic state, whose order, uneven filling of the orbitals or slight distortion can give a site a gradient or an asymmetry that the structure's symmetry forbids. Where it makes a site's atoms differ, the largest is given. An NQR line leaves out the hyperfine field of that order, which would split it.", "The remaining notes are on the crystal's structure and ground state.", "r²SCAN+U can choose the wrong magnetic order, or give one to a crystal that really has none."], "caution": "Some of these results are doubtful; see the notes after them.", "values": {"sites": {"Ba": {"Vzz_1e21_V_per_m2": -14.9, "asymmetry": 0.12, "isotope": "137Ba", "quadrupole_coupling_size_MHz": 85.3, "highest_NQR_line_MHz": 42.7}, "Cr": {"Vzz_1e21_V_per_m2": -6.88, "asymmetry": 0.96, "isotope": "53Cr", "quadrupole_coupling_size_MHz": 25.0, "highest_NQR_line_MHz": 14.3}, "As": {"Vzz_1e21_V_per_m2": -6.15, "asymmetry": 0.56, "Vzz_axis": "towards a neighbouring O", "isotope": "75As", "quadrupole_coupling_size_MHz": 46.2, "highest_NQR_line_MHz": 24.3}, "O1": {"Vzz_1e21_V_per_m2": 11.8, "asymmetry": 0.14, "isotope": "17O", "quadrupole_coupling_size_MHz": 7.31, "highest_NQR_line_MHz": 2.18}, "O2": {"Vzz_1e21_V_per_m2": 13.5, "asymmetry": 0.01, "isotope": "17O", "quadrupole_coupling_size_MHz": 8.37, "highest_NQR_line_MHz": 2.51}, "O3": {"Vzz_1e21_V_per_m2": 12.7, "asymmetry": 0.41, "isotope": "17O", "quadrupole_coupling_size_MHz": 7.89, "highest_NQR_line_MHz": 2.3}}}, "structure": {"cell": {"a": 8.072, "b": 5.394, "c": 7.823, "beta": 95.4}, "sites": [["Ba", "2a", 0, 0, 0], ["Cr", "2c", 0, 0, 0.5], ["As", "4i", 0.3756, 0, 0.6987], ["O", "4i", 0.229, 0, 0.5268], ["O", "4i", 0.3147, 0, 0.8955], ["O", "8j", 0.0041, 0.2442, 0.3183]], "relaxed_in": "r²SCAN+U (U = 1 eV on Cr)", "starting_structure": "a calculated one, made by putting other elements into a structure from the Materials Project or the Crystallography Open Database and relaxing it with the learned potential PET-OMat"}, "ground_state": {"method": "r²SCAN+U", "program": "dft", "energy_above_hull_meV_per_atom": 28, "magnetic_order": "antiferromagnetic"}, "notes_on_the_results": {"notes": ["By Löwdin's projections, As's p orbital along the axis of Vzz holds 0.66 electrons, and the two across it 0.66 each on average. These counts move charge from anions to cations, so they compare only between sites with like neighbours, and to about 0.03 electron. In our tests an imbalance of under 0.2 electron followed the gradient poorly.", "Where the asymmetry is near 1, Vzz's sign and axis say little.", "The remaining notes are on the crystal's structure and ground state.", "The electrons with a U may settle in several states, and this is the lowest that a search found in this cell.", "In our tests on oxides of tetravalent or pentavalent Cr, so narrow a gap in r²SCAN with a U was typically a quarter of HSE06's. So it may be several times too narrow, though the only one that we could set against measurement was too wide."]}, "run_times": {"this_property": ["r²SCAN+U single point with electric field gradients (24 atoms, 120 k-points, spin-polarised): 49 s on 16 vCPUs (AMD EPYC).", "r²SCAN+U single point (24 atoms, 120 k-points, spin-polarised): 52 s on 16 vCPUs (AMD EPYC).", "Together these used 27 vCPU-minutes."]}}